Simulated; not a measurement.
{"formula": "NaV2Br6", "space_group": "C2/m", "property": "Bader charges", "method": {"name": "r²SCAN+U+rVV10 (U = 1 eV on V), with Bader's analysis of the density", "program": "our DFT code", "known_error": "In our tests on over 100 crystals, our DFT code's and VASP's mean charges of an element differed by 0.01 e in the median, and by about 0.3 e at most, in perchlorates, where our DFT code's match a calculation with all the electrons."}, "notes": ["A Bader charge is not an oxidation state: in a salt it's usually smaller, and in an alloy it also counts how the atoms share the space.", "Our own script averages the atoms' charges, and gives any maximum of the density on a bond between two like atoms of a non-metal or metalloid to those atoms.", "Electrons between the atoms, as in an electride, count as an atom's unless the density has a maximum there.", "The remaining notes are on the crystal's structure and ground state.", "r²SCAN+U+rVV10 can choose the wrong magnetic order, or give one to a crystal that really has none.", "With a U, an order of the d orbitals can distort a crystal far more than it really does."], "caution": "The crystal's structure or ground state is in some doubt; see the notes after the results.", "values": {"mean_charges_e": {"Na": 0.88, "V": 1.51, "Br": -0.65}, "mean_basin_volumes_Å3": {"Na": 9.6, "V": 11.1, "Br": 34.9}}, "structure": {"cell": {"a": 6.588, "b": 11.518, "c": 6.359, "beta": 90.18}, "sites": [["Na", "2a", 0, 0, 0], ["V", "4h", 0, 0.3343, 0.5], ["Br", "4i", 0.3624, 0, 0.2667], ["Br", "8j", 0.179, 0.179, 0.7314]], "relaxed_in": "r²SCAN+U+rVV10 (U = 1 eV on V)", "starting_structure": "a calculated one from the Alexandria database"}, "ground_state": {"method": "r²SCAN+U+rVV10", "program": "our DFT code", "energy_above_hull_meV_per_atom": 23, "magnetic_order": "ferromagnetic", "kind_of_order_is_decided_in_this_method": false}, "notes_on_the_results": {"notes": ["The remaining notes are on the crystal's structure and ground state.", "The crystal's structure is within 0.1 Å of space group P-31m.", "The crystal's relaxation began in space group P-31m with 9 atoms in the primitive cell, and didn't keep that symmetry.", "The magnetic order is undecided, since the lowest states are too close to rank with confidence.", "The crystal comes out as a metal with its U, which suits insulators: a U favours moments, and an order of charges or orbitals that would open a gap can be missed."]}, "run_times": {"this_property": ["Our DFT code, r²SCAN+U+rVV10 single point with Bader charges (9 atoms, 432 k-points, spin-polarised): 47 s on 16 vCPUs (Intel Xeon)."]}}